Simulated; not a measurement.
{"material": "La₀.₅Bi₀.₅InO₃/Ba₀.₅Sr₀.₅Sn₀.₂₅Ti₀.₇₅O₃ on PrScO₃(001)", "family": "junctions of perovskite oxides", "design": {"substrate": "PrScO3", "face": "001", "first": "La0.5Bi0.5InO3", "second": "Ba0.5Sr0.5Sn0.25Ti0.75O3"}, "junction": "La₀.₅Bi₀.₅InO₃/Ba₀.₅Sr₀.₅Sn₀.₂₅Ti₀.₇₅O₃ on PrScO₃(001)", "structure": "perovskite", "substrate": "PrScO₃", "face": "(001)", "method": {"program": "dft", "version": "0.2.0 for most permittivities and relaxations of superlattices", "settings": "PAW at 520 eV. Each layer is relaxed in r²SCAN as a strained bulk crystal. Its band edges are those of a dielectric-dependent hybrid, which is PBE0 with its share of exact exchange set once to the inverse of the layer's electronic permittivity in r²SCAN. r²SCAN adds the shifts from a finer k-mesh and from spin–orbit coupling. The potentials at the atoms of an r²SCAN superlattice line up the two layers, whose middles are held while the interfaces relax, and the barriers are the mean of its two interfaces'."}, "check_against_measurements": {"summary": "The barrier for holes was compared with five measured junctions (Schafranek et al., 2011; Treske et al., 2015; Baniecki et al., 2017; Kim et al., 2019; Hoffmann et al., 2026), which are too few for a verdict. Two of the five are photoemission values that their authors think 0.3 and 0.4 eV too small, and two more junctions were left out since laboratories disagree. Its mean error was 0.58 eV in a value, more than the measured values' mean size of 0.34 eV, and 0.43 eV in a change between two junctions, which beats predicting no change (0.73 eV) only through one of the five. Two barriers calculated as 1.1 eV were measured as 0.16 and 0.30 eV, and one calculated as −0.54 eV as 0.15 eV. HSE06, which hadn't been chosen beforehand, did better on the same five, with 0.37 eV in a value and 0.16 eV in a change. The barrier for electrons did worse than predicting no change, with a mean error of 1.2 eV on six junctions, whose values were derived from valence offsets and gaps, or from tunnelling fits that their authors call underestimates (Kim et al., 2017 and 2019; Cho et al., 2021). Alloys and the gaps are unchecked.", "properties": {"barrier for holes": {"bar": "missed, with too few cases, an error in a change of 0.43 eV, against a bar of 0.35 and 0.73 for predicting no change, and an error in a value of 0.58 eV, against a bar of 0.17", "least_change_taken_as_resolved": "0.75 eV"}}, "failed": {"barrier for electrons": "an error in a change of 0.83 eV, against a bar of 0.13 and 0.27 for predicting no change"}}, "warnings": "An alloy is one small ordered cell, the interfaces are undoped, and the atoms don't vibrate. Whether a layer could be grown, or would relax its strain, separate or take another structure, is untested. Each bulk layer keeps a centre of inversion, so a ferroelectric is calculated unpolarised. The superlattice's free planes can polarise. In five junctions with a titanate, barring their moves in the plane changed the r²SCAN line-up by up to 0.05 eV. Relaxed in the DFT code's r²SCAN, eleven alloys' lattice constants lay from 0.1% below to 0.8% above the interpolated ones, so an alloy's strains can be out by that much. Two B cations in equal amounts are in rock-salt order, whose gap may be far from a random alloy's. The layers share an AO plane at one interface and a BO₂ plane at the other, and the barriers are the mean of the two. Those planes leave no charge even where the cations' valences differ, so any electron gas is left out.", "definitions": "The barrier for electrons is the second layer's conduction edge less the first's, and that for holes is the first's valence edge less the second's. Of the four methods, the last is the result, and the only one that the check against measurements speaks of. The substrate only sets the lattice in the plane. Strain is positive under tension, against a lattice that in an alloy is interpolated linearly between calculated ones.", "barriers_from_the_first_layer_into_the_second_eV": {"r²SCAN": {"electrons": -1.876, "holes": 0.453}, "HSE06": {"electrons": -1.683, "holes": 0.658}, "dielectric-dependent hybrid": {"electrons": -1.721, "holes": 0.586}, "that hybrid with spin–orbit coupling": {"electrons": -1.089, "holes": 0.581}}, "calculated_alignment": "staggered (type II)", "layers": [{"material": "La₀.₅Bi₀.₅InO₃", "is_an_ordered_model_of_an_alloy": true, "strains_along_the_cell_vectors_in_the_plane_percent": [-1.84, -1.84], "principal_strains_in_the_plane_percent": [-1.84, -1.84], "strain_along_the_growth_percent": 2.36, "mean_bonds_A": {"In–O": 2.165}, "mean_B_O_B_angles_degrees": {"in the plane": 141.4, "across the plane": 143.5}, "electronic_permittivity_r2scan": 5.1, "share_of_exact_exchange": 0.196, "orbitals_of_the_edges_r2scan": {"valence": {"O 2s": 0.006, "O 2p": 0.822, "In 5p": 0.007, "La 5d": 0.012, "Bi 6s": 0.137}, "conduction": {"O 2s": 0.109, "O 2p": 0.133, "In 5s": 0.104, "In 5p": 0.074, "La 5d": 0.123, "La 4f": 0.007, "Bi 6s": 0.006, "Bi 6p": 0.439}}, "gap_eV": {"r²SCAN": 3.637, "HSE06": 4.338, "dielectric-dependent hybrid": 4.647, "that hybrid with spin–orbit coupling": 4.017}, "structure_before_relaxing_A": {"symbols": ["O", "O", "O", "O", "O", "O", "O", "O", "O", "O", "O", "O", "In", "In", "In", "In", "La", "Bi", "La", "Bi"], "cell": [[5.708, 0.0, 0.0], [0.0, 5.708, 0.0], [0.0, 0.0, 8.316155]], "positions": [[1.2843, 1.5697, -0.207895], [4.1383, 1.2843, 0.207895], [1.5697, 4.4237, -0.207895], [4.4237, 4.1383, 0.207895], [0.285412, 0.0, 2.079039], [2.568588, 2.854, 2.079039], [1.2843, 1.5697, 4.365972], [4.1383, 1.2843, 3.950182], [1.5697, 4.4237, 4.365972], [4.4237, 4.1383, 3.950182], [-0.285412, 0.0, 6.237116], [3.139412, 2.854, 6.237116], [0.0, 0.0, 0.0], [2.854, 2.854, 0.0], [0.0, 0.0, 4.158077], [2.854, 2.854, 4.158077], [2.854, 0.0, 2.079039], [0.0, 2.854, 2.079039], [2.854, 0.0, 6.237116], [0.0, 2.854, 6.237116]]}, "structure_after_relaxing_A": {"symbols": ["O", "O", "O", "O", "O", "O", "O", "O", "O", "O", "O", "O", "In", "In", "In", "In", "La", "Bi", "La", "Bi"], "cell": [[5.708, 0.0, 0.0], [0.0, 5.708, 0.0], [0.0, 0.0, 8.418218]], "positions": [[1.092538, 1.753839, 7.835704], [3.898301, 1.072913, 0.415197], [1.809699, 4.635087, 8.003021], [4.615462, 3.954161, 0.582514], [0.599732, 0.225394, 2.104555], [2.132811, 3.056912, 2.104555], [1.092538, 1.753839, 4.791623], [3.898301, 1.072913, 3.793912], [1.809699, 4.635087, 4.624306], [4.615462, 3.954161, 3.626595], [5.108268, -0.225394, 6.313664], [3.575189, 2.651088, 6.313664], [0.0, -0.0, -0.0], [2.854, 2.854, -0.0], [0.0, -0.0, 4.209109], [2.854, 2.854, 4.209109], [2.907451, -0.249778, 2.104555], [-0.077203, 2.643839, 2.104555], [2.800549, 0.249778, 6.313664], [0.077203, 3.064161, 6.313664]]}}, {"material": "Ba₀.₅Sr₀.₅Sn₀.₂₅Ti₀.₇₅O₃", "is_an_ordered_model_of_an_alloy": true, "strains_along_the_cell_vectors_in_the_plane_percent": [1.3, 1.3], "principal_strains_in_the_plane_percent": [1.3, 1.3], "strain_along_the_growth_percent": -0.74, "mean_bonds_A": {"Sn–O": 2.056, "Ti–O": 1.987}, "mean_B_O_B_angles_degrees": {"in the plane": 178.2, "across the plane": 179.9}, "electronic_permittivity_r2scan": 5.23, "share_of_exact_exchange": 0.191, "orbitals_of_the_edges_r2scan": {"valence": {"O 2p": 0.997}, "conduction": {"Ti 3d": 0.999}}, "gap_eV": {"r²SCAN": 2.214, "HSE06": 3.313, "dielectric-dependent hybrid": 3.512, "that hybrid with spin–orbit coupling": 3.51}, "structure_before_relaxing_A": {"symbols": ["O", "O", "O", "O", "O", "O", "O", "O", "O", "O", "O", "O", "Sn", "Ti", "Ti", "Ti", "Ba", "Sr", "Ba", "Sr"], "cell": [[5.708, 0.0, 0.0], [0.0, 5.708, 0.0], [0.0, 0.0, 7.907693]], "positions": [[1.2843, 1.5697, -0.197695], [4.1383, 1.2843, 0.197695], [1.5697, 4.4237, -0.197695], [4.4237, 4.1383, 0.197695], [0.285397, 0.0, 1.976923], [2.568603, 2.854, 1.976923], [1.2843, 1.5697, 4.151541], [4.1383, 1.2843, 3.756152], [1.5697, 4.4237, 4.151541], [4.4237, 4.1383, 3.756152], [-0.285397, 0.0, 5.93077], [3.139397, 2.854, 5.93077], [0.0, 0.0, 0.0], [2.854, 2.854, 0.0], [0.0, 0.0, 3.953847], [2.854, 2.854, 3.953847], [2.854, 0.0, 1.976923], [0.0, 2.854, 1.976923], [2.854, 0.0, 5.93077], [0.0, 2.854, 5.93077]]}, "structure_after_relaxing_A": {"symbols": ["O", "O", "O", "O", "O", "O", "O", "O", "O", "O", "O", "O", "Sn", "Ti", "Ti", "Ti", "Ba", "Sr", "Ba", "Sr"], "cell": [[5.708, 0.0, 0.0], [0.0, 5.708, 0.0], [7e-06, 7.2e-05, 7.910035]], "positions": [[1.437665, 1.484809, 7.909068], [4.269396, 1.483881, -0.000247], [1.438611, 4.224191, 7.910282], [4.270342, 4.223263, 0.000968], [0.000366, 0.001111, 2.035818], [2.853643, 2.853401, 1.993844], [1.405976, 1.450829, 3.955774], [4.302195, 1.450994, 3.955363], [1.405812, 4.257078, 3.954672], [4.302031, 4.257243, 3.954261], [5.707641, -0.001038, 5.874217], [2.854364, 2.854671, 5.916191], [-0.0, -0.0, 0.0], [2.854, 2.854, 0.0], [3e-06, 3.6e-05, 3.955018], [2.854003, 2.854036, 3.955018], [2.854095, 2.6e-05, 2.005895], [-5.4e-05, 2.853846, 2.021203], [2.853912, 4.6e-05, 5.90414], [6.1e-05, 2.854227, 5.888832]]}}], "superlattice": {"thicknesses_A": {"Ba₀.₅Sr₀.₅Sn₀.₂₅Ti₀.₇₅O₃": 21.8, "La₀.₅Bi₀.₅InO₃": 27.4}, "atoms_held": [1, 3, 6, 8, 11, 14, 17, 20, 23, 26, 29, 31, 34, 36, 39, 42, 45, 48, 51, 53, 56, 59, 63, 66, 70, 73, 76, 79, 82, 85, 89, 92, 95, 98, 102, 105, 108, 111, 115, 118], "structure_before_relaxing_A": {"symbols": ["O", "O", "O", "O", "O", "O", "O", "O", "O", "O", "O", "O", "O", "O", "O", "O", "O", "O", "O", "O", "O", "O", "O", "O", "O", "O", "O", "O", "O", "O", "O", "O", "O", "Sn", "Sn", "Sn", "Ti", "Ti", "Ti", "Ti", "Ti", "Ti", "Ti", "Ti", "Ba", "Ba", "Ba", "Sr", "Sr", "Sr", "Ba", "Ba", "Sr", "Sr", "Sr", "O", "O", "O", "O", "O", "O", "O", "O", "O", "O", "O", "O", "O", "O", "O", "O", "O", "O", "O", "O", "O", "O", "O", "O", "O", "O", "O", "O", "O", "O", "O", "O", "O", "O", "O", "O", "O", "O", "O", "In", "In", "In", "In", "In", "In", "In", "In", "In", "In", "In", "In", "In", "La", "La", "La", "Bi", "Bi", "Bi", "La", "La", "La", "La", "Bi", "Bi", "Bi"], "cell": [[5.708, 0.0, 0.0], [0.0, 5.708, 0.0], [1.9e-05, 0.000198, 49.111805]], "positions": [[1.437677, 1.484935, 49.110838], [1.437665, 1.484809, 7.909068], [1.437672, 1.484881, 15.819103], [4.269403, 1.483953, 7.909788], [4.26941, 1.484025, 15.819823], [1.438604, 4.224119, 0.000247], [1.438611, 4.224191, 7.910282], [1.438618, 4.224263, 15.820317], [4.270349, 4.223335, 7.911003], [4.270356, 4.223407, 15.821038], [0.000366, 0.001111, 2.035818], [0.000373, 0.001183, 9.945853], [0.00038, 0.001255, 17.855888], [2.853643, 2.853401, 1.993844], [2.85365, 2.853473, 9.903879], [2.853657, 2.853545, 17.813914], [1.405976, 1.450829, 3.955774], [1.405983, 1.450901, 11.865809], [1.40599, 1.450973, 19.775844], [4.302195, 1.450994, 3.955363], [4.302202, 1.451066, 11.865398], [4.302209, 1.451138, 19.775433], [1.405812, 4.257078, 3.954672], [1.405819, 4.25715, 11.864707], [1.405826, 4.257222, 19.774742], [4.302031, 4.257243, 3.954261], [4.302038, 4.257315, 11.864296], [4.302045, 4.257387, 19.774331], [5.707641, 5.706962, 5.874217], [5.707648, 5.707034, 13.784252], [2.854364, 2.854671, 5.916191], [2.854371, 2.854743, 13.826226], [2.854378, 2.854815, 21.736261], [0.0, -0.0, -0.0], [7e-06, 7.2e-05, 7.910035], [1.4e-05, 0.000144, 15.82007], [2.854007, 2.854072, 7.910035], [2.854014, 2.854144, 15.82007], [3e-06, 3.6e-05, 3.955018], [1e-05, 0.000108, 11.865053], [1.7e-05, 0.00018, 19.775088], [2.854003, 2.854036, 3.955018], [2.85401, 2.854108, 11.865053], [2.854017, 2.85418, 19.775088], [2.854095, 2.6e-05, 2.005895], [2.854102, 9.8e-05, 9.91593], [2.854109, 0.00017, 17.825965], [5.707946, 2.853846, 2.021203], [5.707953, 2.853918, 9.931238], [5.70796, 2.85399, 17.841273], [2.853912, 4.6e-05, 5.90414], [2.853919, 0.000118, 13.814175], [6.1e-05, 2.854227, 5.888832], [6.8e-05, 2.854299, 13.798867], [7.5e-05, 2.854371, 21.708902], [1.092557, 1.754037, 23.274637], [1.092557, 1.754037, 31.692855], [1.092557, 1.754037, 40.111073], [3.89832, 1.073111, 24.272348], [3.89832, 1.073111, 32.690566], [3.89832, 1.073111, 41.108784], [3.898301, 1.072913, 0.415197], [1.809718, 4.635285, 23.441954], [1.809718, 4.635285, 31.860172], [1.809718, 4.635285, 40.27839], [4.615481, 3.954359, 24.439665], [4.615481, 3.954359, 32.857883], [4.615481, 3.954359, 41.276101], [4.615462, 3.954161, 0.582514], [0.599751, 0.225592, 25.961706], [0.599751, 0.225592, 34.379924], [0.599751, 0.225592, 42.798142], [2.13283, 3.05711, 25.961706], [2.13283, 3.05711, 34.379924], [2.13283, 3.05711, 42.798142], [1.092557, 1.754037, 28.648774], [1.092557, 1.754037, 37.066992], [1.092557, 1.754037, 45.48521], [3.89832, 1.073111, 27.651063], [3.89832, 1.073111, 36.069281], [3.89832, 1.073111, 44.487499], [1.809718, 4.635285, 28.481457], [1.809718, 4.635285, 36.899675], [1.809718, 4.635285, 45.317893], [4.615481, 3.954359, 27.483746], [4.615481, 3.954359, 35.901964], [4.615481, 3.954359, 44.320182], [5.108287, 5.482804, 21.752597], [5.108287, 5.482804, 30.170815], [5.108287, 5.482804, 38.589033], [5.108287, 5.482804, 47.007251], [3.575208, 2.651286, 30.170815], [3.575208, 2.651286, 38.589033], [3.575208, 2.651286, 47.007251], [1.9e-05, 0.000198, 23.857151], [1.9e-05, 0.000198, 32.275369], [1.9e-05, 0.000198, 40.693587], [2.854019, 2.854198, 23.857151], [2.854019, 2.854198, 32.275369], [2.854019, 2.854198, 40.693587], [2.854, 2.854, -0.0], [1.9e-05, 0.000198, 28.06626], [1.9e-05, 0.000198, 36.484478], [1.9e-05, 0.000198, 44.902696], [2.854019, 2.854198, 28.06626], [2.854019, 2.854198, 36.484478], [2.854019, 2.854198, 44.902696], [2.90747, 5.45842, 25.961706], [2.90747, 5.45842, 34.379924], [2.90747, 5.45842, 42.798142], [5.630816, 2.644037, 25.961706], [5.630816, 2.644037, 34.379924], [5.630816, 2.644037, 42.798142], [2.800568, 0.249976, 21.752597], [2.800568, 0.249976, 30.170815], [2.800568, 0.249976, 38.589033], [2.800568, 0.249976, 47.007251], [0.077222, 3.064359, 30.170815], [0.077222, 3.064359, 38.589033], [0.077222, 3.064359, 47.007251]]}, "structure_after_relaxing_A": {"symbols": ["O", "O", "O", "O", "O", "O", "O", "O", "O", "O", "O", "O", "O", "O", "O", "O", "O", "O", "O", "O", "O", "O", "O", "O", "O", "O", "O", "O", "O", "O", "O", "O", "O", "Sn", "Sn", "Sn", "Ti", "Ti", "Ti", "Ti", "Ti", "Ti", "Ti", "Ti", "Ba", "Ba", "Ba", "Sr", "Sr", "Sr", "Ba", "Ba", "Sr", "Sr", "Sr", "O", "O", "O", "O", "O", "O", "O", "O", "O", "O", "O", "O", "O", "O", "O", "O", "O", "O", "O", "O", "O", "O", "O", "O", "O", "O", "O", "O", "O", "O", "O", "O", "O", "O", "O", "O", "O", "O", "O", "In", "In", "In", "In", "In", "In", "In", "In", "In", "In", "In", "In", "In", "La", "La", "La", "Bi", "Bi", "Bi", "La", "La", "La", "La", "Bi", "Bi", "Bi"], "cell": [[5.708, 0.0, 0.0], [0.0, 5.708, 0.0], [1.9e-05, 0.000198, 49.111805]], "positions": [[1.123517, 1.66167, 48.659939], [1.437665, 1.484809, 7.909068], [1.438479, 1.477185, 15.7768], [4.269403, 1.483953, 7.909788], [4.278366, 1.503243, 15.871797], [1.709656, 4.620837, -0.430849], [1.438611, 4.224191, 7.910282], [1.416174, 4.213694, 15.772036], [4.270349, 4.223335, 7.911003], [4.249881, 4.236808, 15.867001], [0.141909, 0.107867, 2.00206], [0.000373, 0.001183, 9.945853], [0.119428, -0.042281, 17.872353], [2.64931, 2.874498, 2.064743], [2.85365, 2.853473, 9.903879], [2.697889, 2.847121, 17.817054], [1.429829, 1.468209, 4.051542], [1.405983, 1.450901, 11.865809], [1.360735, 1.411317, 19.998156], [4.262398, 1.501996, 3.926641], [4.302202, 1.451066, 11.865398], [4.286301, 1.372389, 19.64213], [1.350976, 4.281356, 4.027014], [1.405819, 4.25715, 11.864707], [1.573098, 4.321243, 20.011369], [4.327204, 4.308838, 3.900715], [4.302038, 4.257315, 11.864296], [4.350082, 4.183427, 19.604502], [5.663641, 5.753683, 5.875733], [5.707648, 5.707034, 13.784252], [2.886948, 2.879152, 5.937499], [2.854371, 2.854743, 13.826226], [3.234556, 2.739138, 21.659538], [-0.02607, -0.003599, -0.084123], [7e-06, 7.2e-05, 7.910035], [-0.006753, 0.005862, 15.833381], [2.854007, 2.854072, 7.910035], [2.821907, 2.862828, 15.833033], [0.012174, -0.154357, 3.956384], [1e-05, 0.000108, 11.865053], [-0.052027, 0.157001, 19.827824], [2.825357, 2.708015, 3.971727], [2.85401, 2.854108, 11.865053], [2.930342, 3.029405, 19.802314], [2.85991, -0.072347, 2.030984], [2.854102, 9.8e-05, 9.91593], [2.838367, 0.038807, 17.816416], [5.724584, 2.733221, 2.137177], [5.707953, 2.853918, 9.931238], [5.72127, 2.902167, 17.777127], [2.855725, -0.037671, 5.925131], [2.853919, 0.000118, 13.814175], [-0.021275, 2.789562, 5.937875], [6.8e-05, 2.854299, 13.798867], [0.046882, 3.036132, 21.695696], [1.193139, 1.653232, 23.308205], [1.092557, 1.754037, 31.692855], [1.097476, 1.754638, 40.095137], [3.918463, 1.03442, 24.135578], [3.89832, 1.073111, 32.690566], [3.904876, 1.082887, 41.107537], [3.982202, 1.05216, 0.01106], [1.82095, 4.619259, 23.426866], [1.809718, 4.635285, 31.860172], [1.809498, 4.634723, 40.264964], [4.639166, 3.924968, 24.335524], [4.615481, 3.954359, 32.857883], [4.616804, 3.959841, 41.267649], [4.766098, 3.894196, 0.137392], [0.610015, 0.212792, 25.970985], [0.599751, 0.225592, 34.379924], [0.611062, 0.233347, 42.760112], [2.141531, 3.069742, 25.950238], [2.13283, 3.05711, 34.379924], [2.129032, 3.057725, 42.767914], [1.102055, 1.749978, 28.645474], [1.092557, 1.754037, 37.066992], [1.137179, 1.720686, 45.505553], [3.901646, 1.075077, 27.603169], [3.89832, 1.073111, 36.069281], [3.913749, 1.07163, 44.509262], [1.808569, 4.624696, 28.487904], [1.809718, 4.635285, 36.899675], [1.8461, 4.669227, 45.226369], [4.614853, 3.960602, 27.421218], [4.615481, 3.954359, 35.901964], [4.62, 3.965778, 44.307849], [5.28096, 5.586301, 21.677851], [5.105968, 5.484027, 30.159439], [5.108287, 5.482804, 38.589033], [5.214669, 5.44539, 46.976081], [3.583443, 2.647362, 30.158848], [3.575208, 2.651286, 38.589033], [3.495162, 2.735323, 46.941263], [0.050532, -0.004648, 23.862018], [1.9e-05, 0.000198, 32.275369], [0.002845, 0.006575, 40.680272], [2.831097, 2.835182, 23.837626], [2.854019, 2.854198, 32.275369], [2.854152, 2.856814, 40.681122], [2.897911, 2.881781, -0.058806], [0.001107, -0.002019, 28.056388], [1.9e-05, 0.000198, 36.484478], [0.036758, 0.015619, 44.847902], [2.865903, 2.856562, 28.052026], [2.854019, 2.854198, 36.484478], [2.823165, 2.856457, 44.857896], [2.922091, 5.467674, 25.904706], [2.90747, 5.45842, 34.379924], [2.917607, 5.463003, 42.796399], [5.650646, 2.651745, 25.910248], [5.630816, 2.644037, 34.379924], [5.622691, 2.660404, 42.786567], [2.806865, 0.242841, 21.780206], [2.797993, 0.248679, 30.164587], [2.800568, 0.249976, 38.589033], [2.796911, 0.273986, 46.921575], [0.089457, 3.060171, 30.164642], [0.077222, 3.064359, 38.589033], [-0.025503, 3.098255, 47.10524]]}}, "run_times": ["r²SCAN relaxation of a strained layer in the DFT code, 4 runs (20 atoms): 44 to 98 s each on 16 vCPUs (AMD EPYC, Intel Xeon).", "r²SCAN bands and permittivity of a strained layer in the DFT code, 2 runs (20 atoms): 151 to 207 s each on 16 vCPUs (AMD EPYC, Intel Xeon).", "r²SCAN, HSE06, dielectric-dependent hybrid and spin–orbit levels of a strained layer in the DFT code, 2 runs (20 atoms): 161 to 251 s each on 16 vCPUs (AMD EPYC).", "r²SCAN relaxation of the superlattice (120 atoms): 748 s on 16 vCPUs (Intel Xeon)."]}